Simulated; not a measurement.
{"formula": "Cu3TeS3Br", "space_group": "R3m", "property": "effective masses", "method": {"name": "r²SCAN without spin–orbit coupling or phonons, as the bare bands' conductivity masses, averaged over each edge's carriers at 300 K", "program": "The DFT code and BoltzTraP2 26.3.1", "known_error": "In our tests against HSE06 with spin–orbit coupling, r²SCAN's mean masses were 8% off for the electrons of 12 semiconductors and 13% off for the holes of nine, which were mostly too light."}, "notes": ["A carrier's mass is the harmonic mean over directions.", "The distance to the next band is the least at one k-point, among the states within 0.1 eV of the edge.", "Spin–orbit coupling on its heavy atoms can change the masses markedly.", "Coordinates of k are in the reciprocal axes of the conventional cell.", "The remaining notes are on the crystal's structure and ground state.", "r²SCAN binds monovalent Cu in halides too weakly against divalent Cu and the metal, by 0.3 to 0.5 eV for each Cu atom in our tests against measurement. So it makes the real CuCl, CuBr and CuI unstable, and halides with less Cu too stable.", "r²SCAN puts Cu's and Ag's filled d levels too high, so such a compound's gap is typically 0.6 to 1.1 eV too narrow, and can close.", "With spin–orbit coupling a gap in r²SCAN is usually too narrow, so it needn't be nearer the real one than the gap without."], "caution": "Some of these results are doubtful; see the notes after them.", "structure": {"cell": {"a": 7.41, "c": 10.409}, "sites": [["Cu", "9b", 0.1324, 0.8676, 0], ["Te", "3a", 0, 0, 0.6624], ["S", "9b", 0.1643, 0.8357, 0.7773], ["Br", "3a", 0, 0, 0.343]], "relaxed_in": "r²SCAN", "starting_structure": "a calculated one from the Alexandria database"}, "values": {"electron_mass_mₑ": 0.84, "electron_masses_by_direction_mₑ": {"in the ab plane": 0.91, "along c": 0.74}, "electron_density_of_states_mass_mₑ": 2.5, "effective_density_of_conduction_states_at_300_K_per_cm3": 9.8e+19, "conduction_bottom_at": "near k = (0.18, 0.01, 0.12)", "distance_to_the_next_conduction_band_eV": 0.0, "hole_mass_mₑ": 1.5, "hole_masses_by_direction_mₑ": {"in the ab plane": 1.3, "along c": 1.9}, "hole_density_of_states_mass_mₑ": 2.6, "effective_density_of_valence_states_at_300_K_per_cm3": 1e+20, "valence_top_at": "zone-boundary point k = (0, 0, 1.5)", "distance_to_the_next_valence_band_eV": 0.0}, "ground_state": {"method": "r²SCAN", "program": "dft", "energy_above_hull_meV_per_atom": 53, "magnetic_order": "none"}, "notes_on_the_results": {"notes": ["HSE06 puts the valence top at Γ, so the holes' masses may differ from these.", "With spin–orbit coupling the conduction bottom is at Γ, so the electrons' masses may differ from these."]}, "run_times": {"this_property": ["r²SCAN single point with band energies, 3 runs (8 atoms, 54 k-points): from 8 s (bands at 1 k-point) to 27 s (bands at 163 k-points) on 4 vCPUs (Intel Xeon), summing to 57 s.", "r²SCAN single point with band energies, 4 runs (8 atoms, 54 k-points): from 12 s (bands at 252 k-points) to 25 s (bands at 320 k-points) on 16 vCPUs (Intel Xeon), summing to 74 s.", "BoltzTraP2, band interpolation and Boltzmann transport (8 atoms, 6 bands, 698 irreducible k-points): 26 s on 4 vCPUs (AMD EPYC).", "Together these used 25 vCPU-minutes."]}}